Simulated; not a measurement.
{"formula": "Y2Br3", "space_group": "C2/m", "property": "spin–orbit splittings at the band edges", "method": {"name": "r²SCAN with spin–orbit coupling", "program": "dft", "known_error": "In our tests on 11 semiconductors with no atom heavier than tellurium, r²SCAN's split-off energies were typically 5% under the measured ones (in Carrier and Wei, arXiv:cond-mat/0403409), while its gaps are usually too narrow, and its spin splittings have had only one test against measurement (Sakano et al., arXiv:1205.3005)."}, "notes": ["The bands, and so the gap, were made self-consistent with spin–orbit coupling, with no atom moved.", "The crystal has an inversion, which with time reversal keeps every level twofold, so no band's spins are split.", "Coordinates of k are in the reciprocal axes of the conventional cell."], "caution": "The crystal's structure or ground state is in some doubt; see the notes after the results.", "structure": {"cell": {"a": 16.248, "b": 3.907, "c": 10.637, "beta": 119.17}, "sites": [["Y", "4i", 0.0822, 0, 0.4519], ["Y", "4i", 0.3657, 0, 0.2126], ["Br", "4i", 0.1589, 0, 0.0111], ["Br", "4i", 0.2731, 0, 0.3814], ["Br", "4i", 0.4527, 0, 0.7692]], "relaxed_in": "r²SCAN+rVV10", "starting_structure": "a calculated one from the Materials Project"}, "values": {"r²SCAN_gap_without_the_coupling_eV": 0.84, "r²SCAN_gap_with_the_coupling_eV": 0.84, "valence_top_at": "near k = (0, 0.27, 0)", "conduction_bottom_at": "near k = (0.92, 0.42, 0)", "valence_spin_splitting_meV": 0, "valence_spin_splitting_coefficient_α_eV_Å": 0, "conduction_spin_splitting_meV": 0, "conduction_spin_splitting_coefficient_α_eV_Å": 0}, "ground_state": {"method": "r²SCAN+rVV10", "program": "dft", "energy_above_hull_meV_per_atom": 0, "magnetic_order": "none"}, "notes_on_the_results": {"notes": ["Without the coupling, neither edge is a threefold level that lies clear of the other bands, so no split-off energy is given.", "The remaining notes are on the crystal's structure and ground state.", "At its size, the gap in r²SCAN+rVV10 is typically 20 to 40% too narrow, by our tests, and can be under half the real one."]}, "run_times": {"this_property": ["r²SCAN single point, 2 runs (10 atoms): 4 s (36 k-points) and 8 s (144 k-points) on 4 vCPUs (AMD EPYC).", "r²SCAN single point with band energies (10 atoms, 81 k-points, bands at 133 k-points): 6 s on 16 vCPUs (AMD EPYC).", "r²SCAN single point with band energies, 2 runs (10 atoms, 81 k-points): 11 s (bands at 15 k-points) and 26 s (bands at 28 k-points) on 4 vCPUs (Intel Xeon).", "r²SCAN+SOC single point with band energies (10 atoms, 60 k-points, with a search for the band edges over many further k-points): 9 s on 16 vCPUs (AMD EPYC).", "Together these used 7.3 vCPU-minutes."]}}